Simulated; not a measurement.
{"formula": "Hf2ZrNi4Bi4", "space_group": "I-42m", "property": "large polarons", "method": {"name": "r²SCAN, by Fröhlich's model and Feynman's solution of it, from the band masses, the Born charges and the vibrations at Γ", "program": "dft", "known_error": "In our tests on six simple semiconductors and halides, the electrons' coupling lay within 20% of the value that follows from measurements in five (listed by Devreese, arXiv:cond-mat/0004497) and was half of it in CuCl (whose measured phonon we took from memory), and holes, edges of d or f bands and compounds of Pb, Bi or Po weren't tested."}, "notes": ["Spin–orbit coupling is left out. Where an edge is made of the levels of Hf or Bi, other than s levels, it can change that carrier's mass severalfold, and the other values change with the mass.", "Masses are in electron masses, at the polar phonons' energy from each band edge, and α is the Fröhlich coupling. The model leaves out short-range forces, which can trap a carrier whatever its α.", "Here k is in the reciprocal vectors of the cell that is given."], "caution": "Some of these results are doubtful; see the notes after them.", "structure": {"cell": {"a": 6.191, "c": 12.17}, "sites": [["Hf", "4d", 0, 0.5, 0.25], ["Zr", "2a", 0, 0, 0], ["Ni", "8i", 0.2347, 0.2347, 0.1311], ["Bi", "4c", 0, 0.5, 0], ["Bi", "4e", 0, 0, 0.2686]], "relaxed_in": "r²SCAN", "starting_structure": "a calculated one from the Open Quantum Materials Database"}, "values": {"electron_frohlich_coupling": 0.167, "electron_polaron_binding_meV": 4.7, "electron_polaron_mass_m_e": 0.84, "hole_frohlich_coupling": 0.153, "hole_polaron_binding_meV": 4.3, "hole_polaron_mass_m_e": 0.6, "mean_longitudinal_polar_phonon_meV": 28}, "ground_state": {"method": "r²SCAN", "program": "dft", "energy_above_hull_meV_per_atom": 0, "magnetic_order": "none"}, "notes_on_the_results": {"notes": ["ε∞ is 20.32 and ε₀ is 24.3, and 1/ε∞ − 1/ε₀, as a mean over directions, is 0.00808. The longitudinal polar modes that screen most lie between 25 and 30 meV.", "Electrons, at the zone-boundary point k = (0, 0, 1): the conductivity mass is 0.81, and α uses ⟨√m⟩² = 0.87. Summed over the polar modes, α is 0.17, and with a mean phonon of 28 meV the length √(ħ/2mω) is 12.6 Å. The polaron is bound by 4.7 meV, and its mass is 0.84.", "Holes, at the zone-boundary point k = (0.5, 0.5, 0): the conductivity mass is 0.58, and α uses ⟨√m⟩² = 0.72. Summed over the polar modes, α is 0.15, and with a mean phonon of 28 meV the length √(ħ/2mω) is 13.8 Å. The polaron is bound by 4.3 meV, and its mass is 0.60. With the band's anisotropy, the coupling is taken to add to the polaron's mass as α = 0.21 would in a round band. By direction and band, the masses run from about 0.34 to 4.3 or more, so one mass stands for them only roughly. Another valley at Γ, 0.10 eV further from the gap, is left out.", "With so narrow a calculated gap, ε∞ and a light band's mass can be far off, and the polarons' values with them.", "The remaining notes are on the crystal's structure and ground state.", "Spin–orbit coupling narrows the gap in r²SCAN little, if at all. In our tests on such compounds of Pb, Bi or Po, that gap was typically 20 to 30% narrower than HSE06's, which may itself be too wide."]}, "run_times": {"this_property": ["r²SCAN DFPT Γ-point phonons, permittivity and Born charges with their ground state (11 atoms, 5×5×5 k-mesh, further k-points of its own for the field's response): 1.9 min on 16 vCPUs (Intel Xeon).", "r²SCAN single point with band energies, 4 runs (11 atoms, 5×5×5 k-mesh): from 29 s (bands at 13 k-points) to 60 s (bands at 49 k-points) on 4 vCPUs (Intel Xeon), summing to 2.9 min.", "Together these used 41 vCPU-minutes."]}}